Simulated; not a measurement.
{"formula": "Ca3Ce2HfP6", "space_group": "C2/m", "property": "refractive index and optical absorption", "method": {"name": "r²SCAN by independent particles, moved to HSE06's gap, without excitons, local fields, phonons or spin–orbit coupling", "program": "dft", "known_error": "In our tests on 54 crystals with direct gaps over 1.2 eV, it missed the refractive index measured below the gap by 3% on average, while Abbe numbers were about a quarter too high, and absorption near the edge was often only half the measured."}, "notes": ["r²SCAN misplaces the f levels of Ce, so the transitions from or to them are unreliable.", "The onsets share the error of HSE06's gap. In our three tests on gaps that end in an empty f level, HSE06 without spin–orbit coupling lay 0 to 1.1 eV above the measured optical gap.", "The remaining notes are on the crystal's structure and ground state.", "r²SCAN leaves the 4f electron of trivalent Ce at the Fermi level, which can make an insulator a metal. A partly filled 4f shell has several states in r²SCAN, and a calculation can end in one that is up to 0.1 eV per atom above the lowest."], "caution": "Some of these results are doubtful; see the notes after them.", "values": {"refractive_index_at_long_wavelengths": 3.64, "electronic_permittivity": 13.3, "refractive_index_at_589_nm": 4.27, "refractive_index_at_589_nm_by_polarisation": {"nearly perpendicular to the ab plane": 3.16, "along b": 4.72, "at 5° from a": 4.75}, "birefringence_at_long_wavelengths": 0.428, "birefringence_at_589_nm": 1.587, "abbe_number": null, "onset_of_direct_absorption_at_1_per_μm_eV": 1.45, "onset_above_band_gap_eV": 0.7, "onset_of_direct_absorption_at_10_per_μm_eV": 1.55, "direct_absorption_at_589_nm_per_μm": 60, "efficiency_of_an_ideal_solar_cell_0.5_μm_thick_by_direct_absorption_percent": 13.4}, "structure": {"cell": {"a": 6.993, "b": 12.117, "c": 7.034, "beta": 109.43}, "sites": [["Ca", "2a", 0, 0, 0], ["Ca", "4g", 0, 0.3314, 0], ["Ce", "4h", 0, 0.1664, 0.5], ["Hf", "2d", 0, 0.5, 0.5], ["P", "4i", 0.2577, 0, 0.7278], ["P", "8j", 0.2354, 0.3405, 0.7282]], "relaxed_in": "r²SCAN", "starting_structure": "a calculated one from the Alexandria database"}, "ground_state": {"method": "r²SCAN", "program": "dft", "energy_above_hull_meV_per_atom": 13, "magnetic_order": "none"}, "notes_on_the_results": {"notes": ["Every transition is moved up by 0.49 eV, which makes the least direct gap 1.29 eV, as in HSE06. The band gap in HSE06 is 0.75 eV, and without phonons nothing is absorbed between the two.", "The transition across r²SCAN's least direct gap, at Γ, is forbidden or nearly so: its Kane energy 2|p|²/m is under 0.01 eV. The first transition at that point whose mean Kane energy is 1 eV or more lies 1.44 eV higher.", "The polarisations' onsets lie close together: their spread, from where one reaches 1 per μm to where all do, is 0.02 eV.", "Up to 8 eV, the mean ε₂, smoothed by 0.1 eV, has peaks of 21 at 2.1 eV and 9.1 at 5.8 eV.", "Light of 589 nm lies above the direct gap, so the index there is the real part of a complex one, which we haven't tested and which can change fast with the wavelength. The mean index doesn't rise from 656 nm to 486, where it is 4.58 and 2.90, so it has no Abbe number.", "Sunlight (AM1.5G) offers 57.7 mA/cm² above the band gap of 0.75 eV, of which a film 500 nm thick on a mirror, with no reflection at its front, absorbs 32.0 by direct transitions. With only the radiative loss of a perfect absorber with that gap, a film's efficiency would be 13.4%. With so indirect a gap a real film also absorbs with a phonon's help, as silicon does, and could be far more efficient.", "Spin–orbit coupling, which is left out, narrows the least direct gap by 0.12 eV, and may move the onsets by as much.", "The remaining notes are on the crystal's structure and ground state.", "At its size, the gap in r²SCAN is typically 20 to 40% too narrow, by our tests, and can be under half the real one.", "Its Ce comes out tetravalent, with no moment, which is doubtful in a compound without N, O, F or Cl: in our tests Ce was trivalent in all 30 such compounds that had a gap and a measured structure, though most of their formulas ask for that. So the real crystal, if it exists, may have moments on Ce, and then a narrower gap or none, whatever the method's usual error."]}, "run_times": {"this_property": ["HSE06 single point with band energies (12 atoms, 4×4×4 k-mesh, bands at 2 k-points): 2.5 min on 16 vCPUs (Intel Xeon).", "r²SCAN single point with independent-particle optics (12 atoms, 5×5×5 k-mesh, 152 bands, k·p interpolation between the k-points): 3.5 min on 4 vCPUs (Intel Xeon).", "r²SCAN single point with independent-particle optics (12 atoms, 5×5×5 k-mesh, 1 k-point for the optics, 62 empty bands): 71 s on 4 vCPUs (Intel Xeon).", "Together these used 58 vCPU-minutes."]}}